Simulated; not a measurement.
{"formula": "Gd4RhIn", "space_group": "F-43m", "property": "Mössbauer parameters", "of": {"nucleus": "155Gd"}, "method": {"name": "r²SCAN", "program": "dft", "known_error": "In our tests its isomer shifts missed 17 measured ones by 0.02 mm/s on average, of a range of 0.7."}, "notes": ["The parameters are for atoms at rest. Velocities are for the γ ray of 86.5 keV. The coupling is eQVzz, for the ground level's tabulated quadrupole moment Q of +1270 mb (Stone, IAEA, INDC(NDS)-0833, 2021). A site's number counts its element's sites in the structure's order.", "The isomer shift is against a source in SmPd₃, from the density at the nucleus by a straight line that is fitted to the measured shifts of 17 sites. Thirteen of those sites are in closely related silicides, and none is in an oxide. In our tests on three metals, Vzz was 0.4 to 1.6 times the measured one.", "Spin–orbit coupling is left out, which can move the gradients at and beside Gd and In. In our tests it moved some heavy elements' by next to nothing, and Bi's in Bi₂Se₃ by over half.", "The gradients are those of the magnetic state, whose order, uneven filling of the orbitals or slight distortion can give a site a gradient or an asymmetry that the structure's symmetry forbids.", "A range runs over a site's atoms, which the magnetic state makes differ.", "The remaining notes are on the crystal's structure and ground state.", "r²SCAN can choose the wrong magnetic order in a metal."], "caution": "The crystal's structure or ground state is in some doubt; see the notes after the results.", "structure": {"cell": {"a": 13.763}, "sites": [["Gd", "16e", 0.0989, 0.0989, 0.0989], ["Gd", "24f", 0.3117, 0, 0], ["Gd", "24g", 0.5589, 0.25, 0.25], ["Rh", "16e", 0.8918, 0.8918, 0.8918], ["In", "16e", 0.3319, 0.3319, 0.3319]], "relaxed_in": "r²SCAN", "starting_structure": "a calculated one from the Open Quantum Materials Database"}, "values": {"sites": {"Gd1": {"isomer_shift_mm_per_s": 0.07, "quadrupole_coupling_mm_per_s": {"from": -1.12, "to": -1.05}, "Vzz_1e21_V_per_m2": {"from": -2.55, "to": -2.38}, "asymmetry": {"from": 0.0, "to": 0.76}}, "Gd2": {"isomer_shift_mm_per_s": 0.17, "quadrupole_coupling_mm_per_s": {"from": -1.39, "to": 2.24}, "Vzz_1e21_V_per_m2": {"from": -3.15, "to": 5.08}, "asymmetry": {"from": 0.61, "to": 0.67}}, "Gd3": {"isomer_shift_mm_per_s": {"from": 0.11, "to": 0.13}, "quadrupole_coupling_mm_per_s": {"from": -4.02, "to": -3.44}, "Vzz_1e21_V_per_m2": {"from": -9.13, "to": -7.8}, "asymmetry": {"from": 0.02, "to": 0.43}, "Vzz_axis": "along ⟨110⟩"}}, "mean_isomer_shift_mm_per_s": 0.12}, "ground_state": {"method": "r²SCAN", "program": "dft", "energy_above_hull_meV_per_atom": 0, "magnetic_order": "ferrimagnetic"}, "notes_on_the_results": {"notes": ["No hyperfine field is given, since in our tests at Eu and Gd its contact part was 3 to 8 times the whole measured field.", "The remaining notes are on the crystal's structure and ground state.", "In its magnetic order, a distortion shifts atoms by up to 0.03 Å, which is averaged out in the structure that is given."]}, "run_times": {"this_property": ["r²SCAN single point with electric field gradients, 2 runs (24 atoms, spin-polarised): 4.3 min (5×5×5 k-mesh) and 11 min (7×7×7 k-mesh) on 16 vCPUs (AMD EPYC)."]}}